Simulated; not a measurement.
{"film": "amorphous In–Ga–Mg oxide (In:Ga:Mg = 1:1:1)", "defect": "one H in an oxygen vacancy", "series": "Single H atoms in oxygen vacancies in amorphous In–Ga–Mg oxide (In:Ga:Mg = 1:1:1), from site to site", "method": "Plane-wave PAW DFT in our DFT code, at the one k-point (¼, ¼, ¼) and at the film's own fixed lattice. r²SCAN found the structures, with the middle of a smooth cutoff at 330 eV in the searches and then at 540 eV. HSE06, DD-PBE0 and HISS are single points at those structures, at 510 eV. DD-PBE0 has 1/ε∞ = 0.3 of exact exchange, by the film's calculated ε∞, and HISS is a double range-separated hybrid. An even number of electrons was relaxed without spin, and then tested for a lower magnetic state in r²SCAN, but in the hybrids only at saddles with a narrow gap. \"HSE06, relaxed\" is no single point, but has each structure converged again in HSE06. At each charge DFT relaxed starting structures about the site, and for a full shell that stayed there a learned potential proposed more. The lowest form at the site was taken, which needn't be the lowest in the cell. Where hops were searched, it then settled, step by step, into any lower minimum that it reaches with its electrons kept, either over less than 0.2 eV or, if that minimum is no hop away, by a way no higher than its lowest hop. Values are for the settled form unless they say otherwise. Only forms with the H on metal were searched, and a hydroxyl beside trapped electrons may lie lower, as one did by 1.1 eV in r²SCAN in a cell of amorphous SnO₂. Further electrons count as the defect's if a metal within 4.2 Å of the H has a good share of them, so their trap may be a new bond beside it. Some starts at −1 moved metals, an O or the H by 1 to 3 Å to make room for one, and how fast such a form arises is unknown. The learned potential followed up only the first round of those starts, and only where that gave a new or lower form. A formation energy has the Fermi level at the conduction edge, counts O from ½O₂ and H from ½H₂ at rest, and has Kumagai and Oba's correction for a charge's images. A level (q/q′) is the Fermi level at which those charges tie. Levels are counted from the same method's conduction edge in the perfect cell, with its atoms at rest, so a negative one is in the gap and a positive one in the band. That edge is at Γ, from a 2×2×2 mesh. Electrons that spread over more than a quarter of the atoms are the band's, and give no value. Atoms' shares and charges, lengths and harmonic wavenumbers are r²SCAN's. A free energy adds the ideal gas and three modes for each atom that comes or goes, and no other change in the film's vibrations or edges. To see whether the glass itself had relaxed, each full shell's form was undone, with any missing O put back in the best of up to 25 holes. A form one hop away wasn't, and may include such a gain. It's the end of one of the lowest few hops, and others may end lower. A metal counts as bonded to O and to H within 2.65 and 2.45 Å for In, 2.35 and 2.2 Å for Ga and 2.65 and 2.45 Å for Mg. A bond to O is broken or made if it passes that by 0.15 Å on both sides. Coordinates are in Å from the O, the vacant site, the H or the middle of two H.", "film's_making": "The film is modelled by 6 cubic and periodic cells of 154 atoms, with no surface and no hydrogen of their own. They're fully oxidised (In at +3, Ga at +3, Mg at +2), so no cation dopes them, and they have no carriers. A learned potential cooled each from a melt, at 30 K/ps from 1,900 to 700 K, at no pressure. Its cations began mixed at random, and cells so small can't show whether they would separate. r²SCAN relaxed the cells to zero pressure, though a cube keeps a shear stress, mostly of 1 to 2 GPa, and aged them: it put a vacancy (neutral, and +2) or a proton at each O, or a hydride beside each metal atom, relaxed, undid that and relaxed again, and kept forms that were over 0.04 eV lower with no O–O or metal–metal bond. A wider search can still find lower ones. A sputtered or ALD film isn't made so, and its structure may differ.", "known_errors": "A random sample of defects was repeated, across some tens of amorphous oxides of In or Sn with various other cations. At the same structures, 34 r²SCAN levels differed in VASP by 0.03 eV, and 70 formation energies by 0.05 (root mean squares; 2 and 4% of the gap). From each method's conduction edge, 136 levels lay on average 0.53 eV higher in r²SCAN than in the RPA with G₀W₀'s edge, and 0.38 higher in HSE06 (20 and 14% of G₀W₀'s gap). DD-PBE0's and HISS's differed from the RPA's by 2 and 4% of it (root mean squares), though their gaps are 19 and 23% wider. None of those was a one-electron level, or that of a hydroxyl's own search. The following tests are of the same methods in amorphous In–Ga–Zn oxides, and not in this film. At 34 sites r²SCAN's search was repeated with twice the effort and another seed. Of their 60 forms, 49 kept their energy within 0.05 eV. Seven came out lower, by up to 0.4 eV (about 30% of r²SCAN's gap), and four higher, by up to 0.75. Forms in five compositions were relaxed again in cells eight times as large, in r²SCAN at the lower cutoff and with no new search. Some bare vacancies then gave their electrons to the band, and fell by 0.4 to 1.5 eV (30% of r²SCAN's gap or more), so the small cell can hold forms that a film wouldn't. They were all three neutral ones whose filled level lay within 0.3 eV of the conduction edge, three of 13 from there to 0.7, and seven of nine at +1 within 0.6, but none of 13 deeper forms. With electrons kept at the defect, 39 levels moved by 0.05 eV (root mean square; 4% of that gap), and 81 formation energies by 0.06, but 20 others, in which more than five atoms move over 0.5 Å, by 0.18 (15%). Those tests were made before starts that rearrange the film were added at −1. With about twice the starts, that form's energy then stayed within 0.05 eV at 11 of 16 sites, fell at two, by up to 0.7 eV (about half of r²SCAN's gap), and rose at three, by up to 0.5. In cells eight times as large, 20 forms with two electrons trapped beside one H were relaxed again too. Five of the nine whose filled level lay over r²SCAN's conduction edge or within 0.3 eV of it gave them to the band, but none of 11 deeper ones. With their electrons kept, their levels moved by 0.05 eV (root mean square; 3% of r²SCAN's gap).", "lab_check": "Nothing that this method gives for defects in this film has been checked against measurements. Against six measured amorphous oxides with Sn or Mg, HSE06's gaps were on average 31% too narrow, and HISS's and DD-PBE0's 12 and 15% off (root mean squares). What follows is of the same method in oxides of In, Ga and Zn alone. We found no measured thermodynamic level or formation energy of this defect in an amorphous film, so those and their trends with composition are unchecked. In crystalline ZnO, r²SCAN makes H on an O site a shallow donor, as is observed. Five of hydrogen's harmonic wavenumbers in crystalline ZnO and In₂O₃ were 5.3% from measured ones in r²SCAN (root mean square, with the stretches' anharmonicity taken out), which just misses our bar of 5%. This defect's two were 8% low and 5% high. HSE06's gap of amorphous InGaZnO₄ is 21% under measured ones, and DD-PBE0's and HISS's are 8 to 9% over.", "cell": {"atoms": "In22 Ga22 Mg22 O88", "side_Å": 12.46, "film's_density_g/cm³": 5.2}, "site": "cell 4, site 106 (InGa2Mg), an O that was chosen at random, apart from its cell's others", "that_O_in_the_perfect_film": {"its_metals_(and_how_many_O_each_has)": "Ga at 1.84 Å (4 O), Ga at 1.95 Å (4 O), In at 2.17 Å (5 O), Mg at 2.25 Å (5 O)", "Bader_charge_e": -1.36, "electron's_potential_energy_over_the_mean_at_O_eV": -1.02, "atoms_within_3.5_Å_xyz": "O 0.00 0.00 0.00; Ga 1.67 -0.47 -0.61; Ga -0.50 -1.53 1.11; In -1.72 0.59 -1.18; Mg -0.53 1.43 1.65; O -1.42 -0.24 2.13; O -1.51 2.40 0.27; O 1.43 -2.24 -1.18; O 2.78 -0.23 0.86; O -1.92 -1.31 -1.99; O 0.72 -1.88 2.39; O -1.22 -2.91 0.22; O 2.18 0.00 -2.32; O 0.99 2.72 -1.47; O 1.14 2.30 2.11"}, "cell's_gap_eV": {"r²SCAN": 1.87, "HSE06": 2.9, "DD-PBE0": 4.09, "HISS": 3.84, "HSE06, relaxed": 2.98}, "calculated_static_permittivity_in_the_correction": 12.0, "charges": [{"charge": "+1", "starting_structures": "29", "hydrogen_is": "H on metal", "hydrogen": [{"nearest_O_Å": 2.572, "its_metals": "In at 1.78 Å (3 O)", "Bader_charge_e": -0.44}], "from_the_chosen_site_Å": 0.67, "film's_change": {"furthest_move": "In by 1.43 Å", "move_over_0.5_Å": "1 In, 2 Mg, 6 O and 2 Ga", "bonds_broken": "2 In–O, 1 Ga–O and 5 Mg–O", "bonds_made": "5 In–O, 4 Ga–O and 3 Mg–O"}, "atoms_within_3.5_Å_xyz": "H 0.00 0.00 0.00; In -1.54 0.18 -0.87; Ga 0.07 -1.84 1.61; O -0.82 -0.36 2.41; O 1.33 -2.23 0.19; Mg -0.28 1.49 2.34; Ga 2.66 -0.98 -0.05; O 2.29 -0.32 -1.74; O -1.27 2.47 1.02; O -1.74 -1.74 -1.67; O 1.29 2.61 -0.95; O -1.44 2.08 -1.81; O -3.12 0.46 0.55; Ga -0.41 3.20 -0.53; Mg -0.40 -3.21 -1.01; O -1.01 -3.10 0.93; O 3.03 -0.30 1.61", "H's_wavenumbers_cm⁻¹": [1562, 673, 568], "formation_energy_eV": {"r²SCAN": 4.12, "HSE06": 4.21, "DD-PBE0": 4.79, "HISS": 5.03, "HSE06, relaxed": 4.26}, "of_which_the_images'_correction_in_r²SCAN_eV": 0.06, "a_lower_form_one_hop_away": {"hop": "from H on metal to a hydroxyl", "barrier_in_r²SCAN_eV": 0.94, "formation_energy_eV": {"r²SCAN": 3.62, "HSE06": 3.61, "DD-PBE0": 4.16, "HISS": 4.32, "HSE06, relaxed": 3.67}}, "to_add_for_a_free_energy_eV": {"note": "Those two gases can't be in equilibrium together. In H₂, water sets a far lower potential for O, which wasn't calculated."}}, {"charge": "0", "starting_structures": "10, of which 1 gave electrons to the conduction band", "hydrogen_is": "H on metal", "hydrogen": [{"nearest_O_Å": 2.527, "its_metals": "Ga at 1.60 Å (3 O), Ga at 2.16 Å (4 O)", "Bader_charge_e": -0.47}], "trapped_electrons": {"of_the_highest_filled_level": "In with 3 O has 34% (and gains 0.54 e)"}, "from_the_chosen_site_Å": 0.6, "film's_change": {"furthest_move": "In by 1.40 Å", "move_over_0.5_Å": "1 In, 2 Mg and 1 Ga", "bonds_broken": "1 In–O and 3 Mg–O", "bonds_made": "2 In–O, 1 Ga–O and 3 Mg–O"}, "trapped_electrons'_Kohn–Sham_level_eV": {"r²SCAN": 0.08, "HSE06": -0.38, "DD-PBE0": -1.38, "HISS": -0.83, "HSE06, relaxed": -0.48}, "formation_energy_eV": {"r²SCAN": 5.01, "HSE06": 5.0, "DD-PBE0": 5.12, "HISS": 5.53, "HSE06, relaxed": 5.0}}, {"charge": "−1", "starting_structures": "67, of which 16 gave electrons to the conduction band, 9 trapped their charge elsewhere in the film and 3 went to another place or bonding", "hydrogen_is": "H on metal", "hydrogen": [{"nearest_O_Å": 2.346, "its_metals": "In at 1.76 Å (4 O)", "Bader_charge_e": -0.44}], "trapped_electrons": {"of_the_highest_filled_level": "Ga with 3 O has 18% (and gains 0.68 e), Ga with 3 O has 17% (and gains 0.55 e)", "closest_of_those_metals": "Ga–Ga at 2.41 Å, against 2.97 in the perfect film"}, "from_the_chosen_site_Å": 1.87, "film's_change": {"furthest_move": "O by 0.38 Å", "bonds_made": "1 In–O"}, "atoms_within_3.5_Å_xyz": "H 0.00 0.00 0.00; In -1.70 0.01 0.44; Ga 1.41 -1.21 1.26; O 2.21 -0.69 -0.40; In 1.77 1.16 -1.33; O 0.98 2.42 0.10; O -1.87 1.78 -0.74; O -2.04 -1.96 -0.23; Ga -0.72 2.87 0.63; O -1.48 1.76 1.99; O 0.39 1.22 -2.91; Mg 1.65 -2.40 -1.47; O 1.45 -2.99 0.49; O -1.77 -0.67 -2.82; Ga -0.29 -2.06 2.74", "H's_wavenumbers_cm⁻¹": [1708, 703, 428], "trapped_electrons'_Kohn–Sham_level_eV": {"r²SCAN": -0.71, "HSE06": -1.34, "DD-PBE0": -2.38, "HISS": -1.91, "HSE06, relaxed": -1.32}, "formation_energy_eV": {"r²SCAN": 5.09, "HSE06": 4.77, "DD-PBE0": 4.37, "HISS": 4.8, "HSE06, relaxed": 4.72}, "of_which_the_images'_correction_in_r²SCAN_eV": 0.14, "to_add_for_a_free_energy_eV": {"note": "Those two gases can't be in equilibrium together. In H₂, water sets a far lower potential for O, which wasn't calculated."}}], "level_(+1/−1)_from_the_conduction_edge_eV": {"r²SCAN": 0.49, "HSE06": 0.28, "DD-PBE0": -0.21, "HISS": -0.11, "HSE06, relaxed": 0.23}, "that_level_with_the_lower_forms_one_hop_away_eV": {"r²SCAN": 0.74, "HSE06": 0.58, "DD-PBE0": 0.1, "HISS": 0.24, "HSE06, relaxed": 0.52}, "stable_charge_at_the_conduction_edge,_before_any_hop": {"r²SCAN": "+1", "HSE06": "+1", "DD-PBE0": "−1", "HISS": "−1", "HSE06, relaxed": "+1"}, "those_methods_agree_on_it": false, "formation_energy_of_this_site's_vacancy_with_no_H,_before_any_settling_elsewhere,_by_charge_eV": {"+2": {"r²SCAN": 4.23, "HSE06": 4.42, "DD-PBE0": 5.49, "HISS": 5.52, "HSE06, relaxed": 4.52}, "0": {"r²SCAN": 4.26, "HSE06": 4.13, "DD-PBE0": 4.24, "HISS": 4.59, "HSE06, relaxed": 4.12}}, "energy_of_filling_it_from_H₂,_for_each_H,_with_electrons_at_the_conduction_edge_eV": {"from charge 0 to +1": {"r²SCAN": -0.14, "HSE06": 0.08, "DD-PBE0": 0.54, "HISS": 0.44, "HSE06, relaxed": 0.13}, "from charge +2 to +1": {"r²SCAN": -0.11, "HSE06": -0.22, "DD-PBE0": -0.71, "HISS": -0.49, "HSE06, relaxed": -0.26}}, "repeats": [{"method": "Exact exchange with RPA correlation in our DFT code, on r²SCAN's orbitals, with a screening cutoff of 200 eV and at the same k-point and structures. The program warns of so coarse a mesh, but in one InGaZnO₄ cell a 2×2×2 one moved a level and two barriers by under 0.01 eV (about 1% of a barrier). The gap and the edge are G₀W₀'s, on r²SCAN, with a 2×2×2 mesh and a screening cutoff of 100 eV, and the images' correction is r²SCAN's.", "cell's_gap_eV": 3.42, "level_(+1/−1)_from_the_conduction_edge_eV": -0.15}], "notes": ["At charge +1, the film doesn't go back once the defect is undone, but in r²SCAN stays 0.11 eV over where it began.", "At charge 0, in r²SCAN, HSE06 and relaxed HSE06, the highest filled level lies over the conduction edge or within 0.6 eV of it, so in a larger cell the band may take its electrons.", "In DD-PBE0 and HISS, the other charge is the stable one after that hop."], "note_on_the_runs": "A run of rough relaxations has up to four, with the time of all and the steps of the longest.", "run_times": ["rough r²SCAN relaxations of a search, in our DFT code, 51 runs (154 atoms): 50 to 1,444 s each on 4 vCPUs (AMD EPYC, Intel Xeon).", "relaxations with a learned potential, and not DFT, 2 runs (154 atoms): 5 to 6 s each on one shared H100.", "r²SCAN relaxation and single point, in our DFT code, 5 runs (154 atoms): 152 to 394 s each on 8 vCPUs (AMD EPYC).", "single points in HSE06, DD-PBE0, HISS, with the search for lower states, in our DFT code, 3 runs (154 atoms): 726 to 2,701 s each on 16 vCPUs (AMD EPYC, Intel Xeon).", "HSE06 relaxation and single point, in our DFT code, 3 runs (154 atoms): 876 to 1,547 s each on 16 vCPUs (Intel Xeon).", "r²SCAN force constants by finite differences, in our DFT code, 3 runs (154 atoms): 154 to 255 s each on 8 vCPUs (AMD EPYC, Intel Xeon).", "the molecule O₂ in each method, in our DFT code (2 atoms): 476 s on 8 vCPUs (Intel Xeon).", "the molecule H₂ in each method, in our DFT code (2 atoms): 104 s on 8 vCPUs (AMD EPYC).", "single point with r²SCAN, then GW, in our DFT code (154 atoms): 32 s on one H100.", "single point with r²SCAN, then the RPA, in our DFT code, 2 runs (154 atoms): 74 to 85 s each on one H100.", "single points in HSE06, DD-PBE0, HISS, with the search for lower states, in our DFT code (154 atoms): 39 s on one H100.", "HSE06 relaxation and single point, in our DFT code (154 atoms): 21 s on one H100.", "single points in r²SCAN, HSE06, DD-PBE0, HISS, with the search for lower states, in our DFT code (154 atoms): 97 s on one H100.", "single points in HSE06, with the search for lower states, in our DFT code (154 atoms): 34 s on one H100."]}